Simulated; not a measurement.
{"formula": "GdPd3As2", "space_group": "C2/m", "property": "magnetic moments under pressure", "method": {"name": "r²SCAN, from cells of slightly less and more volume with the shape and atoms relaxed, at 0 K", "program": "dft", "known_error": "In our tests of r²SCAN on three strongly magnetic metals, the net moment's fall with pressure was within 12% of the measured one in two of them, but three times too small in YFe₂, and in 29 crystals whose d ln m/d ln V was 1 or more, another meta-GGA found no magnetic order in half, and typically differed by a factor of two in the rest."}, "notes": ["The remaining notes are on the crystal's structure and ground state.", "r²SCAN can choose the wrong magnetic order in a metal."], "caution": "The crystal's structure or ground state is in some doubt; see the notes after the results.", "structure": {"cell": {"a": 16.642, "b": 4.057, "c": 10.012, "beta": 107.69}, "sites": [["Gd", "2a", 0, 0, 0], ["Gd", "4i", 0.1531, 0, 0.7002], ["Pd", "2d", 0, 0.5, 0.5], ["Pd", "4i", 0.0428, 0, 0.3309], ["Pd", "4i", 0.2225, 0, 0.3895], ["Pd", "4i", 0.3198, 0, 0.0337], ["Pd", "4i", 0.3778, 0, 0.8013], ["As", "4i", 0.1995, 0, 0.132], ["As", "4i", 0.364, 0, 0.5453], ["As", "4i", 0.4601, 0, 0.2116]], "relaxed_in": "r²SCAN", "starting_structure": "a calculated one from the Materials Project"}, "values": {"log_moment_slope_with_log_volume": 0.01, "hydrostatic_bulk_modulus_GPa": 130}, "ground_state": {"method": "r²SCAN", "program": "dft", "energy_above_hull_meV_per_atom": 0, "magnetic_order": "antiferromagnetic", "kind_of_order_is_decided_in_this_method": false}, "notes_on_the_results": {"notes": ["With 2% less and more volume (steps of 0.02 in ln V), and the shape and atoms relaxed, in the same magnetic order, the pressure changes by +2.74 and −2.47 GPa, which is a bulk modulus of 130 GPa. Each 1% of volume changes a by 0.28%, b by 0.33% and c by 0.39%, and the angles too.", "The integral of the spin density's size, which is 1.22 μB per atom, changes by −0.03% when squeezed and by +0.03% when stretched, so d ln m/d ln V is 0.01.", "The remaining notes are on the crystal's structure and ground state.", "The magnetic order is undecided, since the lowest states are too close to rank with confidence."]}, "run_times": {"this_property": ["r²SCAN relaxation in a fixed cell, 9 runs (36 atoms, 144 k-points, spin-polarised): from 1.9 min (3 steps) to 12 min (6 steps) on 16 vCPUs, summing to 35 min."]}}